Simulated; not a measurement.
{"formula": "K4CuAuSb2", "space_group": "C2/m", "property": "spin–orbit splittings at the band edges", "method": {"name": "r²SCAN with spin–orbit coupling", "program": "dft", "known_error": "In our tests on 11 semiconductors with no atom heavier than tellurium, r²SCAN's split-off energies were typically 5% under the measured ones (in Carrier and Wei, arXiv:cond-mat/0403409), while its gaps are usually too narrow, and its spin splittings have had only one test against measurement (Sakano et al., arXiv:1205.3005)."}, "notes": ["The bands, and so the gap, were made self-consistent with spin–orbit coupling, with no atom moved.", "The crystal has an inversion, which with time reversal keeps every level twofold, so no band's spins are split.", "Coordinates of k are in the reciprocal axes of the conventional cell.", "The remaining notes are on the crystal's structure and ground state.", "The gap in r²SCAN+rVV10 is typically 20 to 30% too narrow, by our tests."], "values": {"r²SCAN_gap_without_the_coupling_eV": 1.27, "r²SCAN_gap_with_the_coupling_eV": 1.21, "valence_top_at": "zone-boundary point k = (0, 1, 0)", "conduction_bottom_at": "Γ", "valence_spin_splitting_meV": 0, "valence_spin_splitting_coefficient_α_eV_Å": 0, "conduction_spin_splitting_meV": 0, "conduction_spin_splitting_coefficient_α_eV_Å": 0}, "structure": {"cell": {"a": 7.911, "b": 10.411, "c": 6.234, "beta": 91.29}, "sites": [["K", "8j", 0.1585, 0.3302, 0.2548], ["Cu", "2a", 0, 0, 0], ["Au", "2c", 0, 0, 0.5], ["Sb", "4i", 0.2595, 0, 0.2363]], "relaxed_in": "r²SCAN+rVV10", "starting_structure": "a calculated one from the Open Quantum Materials Database"}, "ground_state": {"method": "r²SCAN+rVV10", "program": "dft", "energy_above_hull_meV_per_atom": 18, "magnetic_order": "none"}, "notes_on_the_results": {"notes": ["Without the coupling, neither edge is a threefold level that lies clear of the other bands, so no split-off energy is given."]}, "run_times": {"this_property": ["r²SCAN single point, 2 runs (8 atoms): 6 s (36 k-points) and 9 s (144 k-points) on 4 vCPUs (AMD EPYC).", "r²SCAN single point with band energies, 2 runs (8 atoms, 36 k-points): 7 s (bands at 10 k-points) and 16 s (bands at 100 k-points) on 4 vCPUs (AMD EPYC).", "r²SCAN+SOC single point with band energies (8 atoms, 36 k-points, with a search for the band edges over many further k-points): 12 s on 16 vCPUs (Intel Xeon).", "Together these used 5.7 vCPU-minutes."]}}